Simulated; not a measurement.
{"formula": "Zr3O3N2", "space_group": "Cmcm", "property": "point defect", "of": {"defect": "S on N's site"}, "method": {"name": "DD-RSH-CAM supercell at one k-point, with the atoms held where r²SCAN left them after a search in PBEsol, and corrected for its size", "program": "VASP 6.6.1, with our DFT code for the band gap and the permittivities, and pydefect 0.10.1 for the correction", "known_error": "Seventeen donors' levels were 0.19 eV from measured ones on average, but the six deeper than 0.1 eV were 0.4 off and the worst 1.7."}, "notes": ["Charges from +1 to −3 were calculated, in a supercell of 80 atoms whose images lie 10.6 Å apart. There, at one mean-value k-point, away from Γ, VASP relaxed 20 defect structures with PBEsol, and then, with r²SCAN, the best at each charge that the defect held. A relaxation stops, often at its first step in the second functional, once it is predicted to gain under 4 meV more in the first or 8 meV in the second, and that gain is counted. One that runs out of steps may have up to 50 meV left. The size correction (after Kumagai and Oba) uses a static permittivity of 13 to 25 by axis.", "VASP then ran DD-RSH-CAM on six of the defect's structures and on the perfect cell, with the atoms held. Those are the states that were stable in r²SCAN or might become so, and the hybrid hasn't tested any other charge. The valence-band top is the perfect cell's highest level, moved by r²SCAN's step from its k-point to the true top, and the gap of 4.8 eV is DD-RSH-CAM's by our DFT code. DD-RSH-CAM's share of exact exchange falls from 100% at short range to 19% at long range, which is the inverse of the crystal's electronic permittivity, and is half way between at 0.4 Å. Where a band edge is made of d levels whose shell isn't full, DD-RSH-CAM's gap can be far too wide: by 1 to 3 eV in the monoxides from MnO to NiO (Liu et al., 2020, J. Phys.: Condens. Matter 32, 015502). In our tests it is 0.7 eV too wide in TiO₂, whose shell is empty, and in LiCoO₂, whose cobalt has no moment, it is 6.5 eV where HSE06 gives 4.2.", "Each charge's spin was chosen at a k-point that splits degenerate levels, and in PBEsol unless another came close there, so a higher one may be the true one. Only the nearest neighbours are listed, so longer bonds may be left out.", "The remaining notes are on the crystal's structure and ground state.", "The gap in r²SCAN is typically 20 to 30% too narrow, by our tests."], "caution": "Some of these results are doubtful; see the notes after them.", "structure": {"cell": {"a": 4.048, "b": 10.643, "c": 10.646}, "sites": [["Zr", "4c", 0, 0.1909, 0.25], ["Zr", "8f", 0, 0.1434, 0.5577], ["O", "4c", 0, 0.753, 0.25], ["O", "8f", 0, 0.0436, 0.1156], ["N", "8f", 0, 0.2987, 0.0789]], "relaxed_in": "r²SCAN", "starting_structure": "a calculated one from the Materials Project"}, "values": {"host_band_gap_eV": 4.81, "stable_charges": [1, -1, -3], "transition_levels": [{"charges": "+1/-1", "above_valence_band_eV": 4.19, "below_conduction_band_eV": 0.62}, {"charges": "-1/-3", "above_valence_band_eV": 4.24, "below_conduction_band_eV": 0.57}]}, "ground_state": {"method": "r²SCAN", "program": "our DFT code", "energy_above_hull_meV_per_atom": 7, "magnetic_order": "none"}, "notes_on_the_results": {"notes": ["As the Fermi level rises through the gap, the defect's charge goes from +1 to −1, then −3. (+1/−1) lies 4.19 eV above the valence-band top and 0.62 eV below the conduction-band bottom. It takes more than one electron at once (negative U), and there the charge 0 lies 0.18 eV higher. (−1/−3) lies 4.24 eV above the valence-band top and 0.57 eV below the conduction-band bottom. It takes more than one electron at once (negative U), and there the charge −2 lies 0.38 eV higher.", "Counting from the valence-band top, the study from r²SCAN's energies, in HSE06's gap of 4.1 eV, has (+1/−1) at 3.51 eV; (−1/−3) at 3.65 eV. That puts (+1/−1) 0.57 eV and (−1/−3) 0.43 eV below HSE06's conduction-band bottom.", "At a charge of +1, it has 4 Zr at 2.41 to 2.75 Å and 2 O at 2.92 Å, where N had 4 Zr at 2.13 to 2.20 Å and 2 O at 2.77 Å, and lies 0.6 Å off the site. At a charge of −1, with two unpaired electrons and 80% of the atoms' spin on four Zr, it has 3 Zr at 2.52 to 2.66 Å and 4 O at 2.88 to 3.05 Å, where N had 4 Zr at 2.13 to 2.20 Å and 2 O at 2.77 Å (of which 1 Zr is now 3.97 Å away), and lies 1.7 Å off the site. At a charge of −3, it has 3 Zr at 2.57 to 2.70 Å and 2 O at 2.86 Å, where N had 4 Zr at 2.13 to 2.20 Å (of which 1 Zr is now 4.07 Å away), and lies 1.9 Å off the site.", "Another form of this crystal is 4 meV per atom lower, so this one may be unstable to a distortion that this supercell can't hold."]}, "run_times": {"this_property": ["Our DFT code, r²SCAN DFPT permittivity and Born charges with their ground state (16 atoms, 48 k-points, further k-points of its own for the field's response): 24 s on 16 vCPUs (AMD EPYC).", "Our DFT code, RPA@r²SCAN dielectric matrix at one q-point with its ground state (16 atoms, 3 k-points, 957 empty bands, 150 eV screening cutoff): 25 s on 16 vCPUs (Intel Xeon).", "Our DFT code, DD-RSH-CAM single point (16 atoms, 24 k-points): 26 s on 16 vCPUs (AMD EPYC).", "Our DFT code, DD-RSH-CAM's screened stand-in single point with band energies (16 atoms, 24 k-points, bands at 2 k-points): 53 s on 16 vCPUs (Intel Xeon).", "Our DFT code, r²SCAN single point (16 atoms, 48 k-points): 5 s on 4 vCPUs (AMD EPYC 9R45).", "Our DFT code, HSE06 single point with band energies (16 atoms, 24 k-points, bands at 2 k-points): 43 s on 16 vCPUs (Intel Xeon).", "Our DFT code, r²SCAN single point with band energies (16 atoms, 96 k-points, bands at 4 k-points): 10 s on 4 vCPUs (AMD EPYC 9R45).", "Our DFT code, r²SCAN DFPT Γ-point phonons, permittivity and Born charges with their ground state (16 atoms, 48 k-points, further k-points of its own for the field's response): 45 s on 16 vCPUs (AMD EPYC).", "pydefect, finite-size charge corrections, 33 runs: 2 to 5 s each on 4 vCPUs, summing to 85 s.", "Its runs, timed or not, include those on the perfect crystal, and the semilocal search for the defect's structures."]}}